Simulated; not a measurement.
{"formula": "RbLiBe2Cl6", "space_group": "R-3", "property": "relaxed structure and formation energy", "method": {"name": "r²SCAN+rVV10", "program": "dft"}, "notes": ["A learned potential took the relaxation's first steps, and DFT finished it. No distortion of lower symmetry was looked for, except any that an order of spins or orbitals brings, so the crystal may be unstable against one.", "The hull is built from a list of measured and predicted phases of these elements, in the same method. Most of those were relaxed by a learned potential and then loosely by DFT, which in a few left the potential's cell as it was.", "The formation energy is relative to bcc Rb, bcc Li, hcp Be and Cl₂ molecules.", "Our list of phases has no other structure of this formula, so none was compared.", "The gap of a halide in r²SCAN+rVV10 is typically 25 to 35% too narrow, by our tests."], "structure": {"cell": {"a": 6.505, "c": 20.875}, "sites": [["Rb", "3a", 0, 0, 0], ["Li", "3b", 0, 0, 0.5], ["Be", "6c", 0, 0, 0.2356], ["Cl", "18f", 0.0137, 0.4036, 0.9062]], "relaxed_in": "r²SCAN+rVV10", "before_relaxation": {"source": "a calculated one from the Alexandria database", "space_group": "R-3", "cell": {"a": 6.584, "c": 22.319}, "sites": [["Rb", "3a", 0, 0, 0], ["Li", "3b", 0, 0, 0.5], ["Be", "6c", 0, 0, 0.2343], ["Cl", "18f", 0.0177, 0.4042, 0.9046]]}}, "values": {"formation_energy_eV_per_atom": -1.874, "energy_above_hull_meV_per_atom": 75, "cohesive_energy_eV_per_atom": 3.68, "band_gap_eV": 6.32, "gap_is_direct": false, "least_direct_gap_eV": 6.43, "density_g_per_cm3": 2.1, "volume_Å3_per_atom": 25.5, "magnetic_order": "none", "dimensions_of_bonding": 3, "is_polar": false, "nearest_neighbours_Å": {"Be–Cl": 1.92, "Li–Cl": 2.57, "Rb–Cl": 3.24}, "neighbours": {"Rb": "6 Cl at 3.24 Å [RbCl₆ octahedron]", "Li": "6 Cl at 2.57 Å [LiCl₆ octahedron]", "Be": "3 Cl at 1.92 Å [BeCl₃ trigonal plane]", "Cl": "1 Be at 1.92 Å, 1 Li at 2.57 Å and 1 Rb at 3.24 Å"}, "lowest_mixture_of_other_formulas": [{"formula": "RbBeCl3", "space_group": "C2/m", "share_of_atoms": 0.5, "formation_energy_eV_per_atom": -2.015, "structure_is_from": "OQMD"}, {"formula": "Li2BeCl4", "space_group": "Pnma", "share_of_atoms": 0.35, "formation_energy_eV_per_atom": -1.957, "structure_is_from": "the Materials Project"}, {"formula": "BeCl2", "space_group": "I4_1/acd", "share_of_atoms": 0.15, "formation_energy_eV_per_atom": -1.707, "structure_is_from": "the Materials Project"}], "energy_above_that_mixture_meV_per_atom": 75}, "notes_on_the_results": {"notes": ["Through its 6 Cl, Li shares corners with 6 Be. Through its 3 Cl, Be shares corners with 3 Li. That count leaves out Rb.", "No moments survive from a start with parallel spins.", "The band gap is indirect, from the zone-boundary point k = (0.5, 0, 0.5) to Γ. The least direct gap lies at Γ. Here k is in the reciprocal axes of the conventional cell."], "on_the_method": {"known_error": "On compounds with a large volume per atom in our tests, it missed measured formation enthalpies by 0.06 eV per atom and volumes by 1.7% on average. Its competing phases and elements may have used any of our builds. Put on one zero, their energies agreed within 0.13 meV per atom in nine of ten, but about one magnetic run in fifty ended in another state."}}, "run_times": {"relaxation_and_ground_state": ["The learned potential PET-MAD, first guess at the structure, which DFT may not use (10 atoms): 13 s on 4 vCPUs (AMD EPYC).", "r²SCAN+rVV10 single point, 2 runs (10 atoms): 12 s (50 k-points, spin-polarised) and 24 s (196 k-points) on 4 vCPUs (Intel Xeon).", "r²SCAN+rVV10 relaxation (10 atoms, 50 k-points, 5 steps): 11 s on 16 vCPUs (Intel Xeon).", "r²SCAN+rVV10 single point with band energies, 2 runs (10 atoms, 50 k-points): 12 s (bands at 13 k-points) and 15 s (bands at 37 k-points) on 4 vCPUs (Intel Xeon).", "Together these used 8.0 vCPU-minutes."]}}